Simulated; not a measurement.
{"formula": "CdZn4Se4S", "space_group": "Imm2", "property": "Pockels effect", "method": {"name": "r²SCAN perturbation theory for χ⁽²⁾, the Raman tensors, the Born charges and the vibrations at Γ, in a clamped cell at 0 K and at low optical frequency", "program": "The DFT code, with our own scripts for combining those by Veithen, Gonze and Ghosez's formula", "known_error": "In our tests on ten bulk crystals with gaps over 1.5 eV in r²SCAN, a main entry was typically 16% from the measured one and 0.6 to 1.3 times it, but three or four times off against films of AlN and GaN, and other entries were rougher."}, "notes": ["r is in Voigt's notation, with x, y and z along a, b and c. Symmetry gives the entries that aren't listed, and all change sign in the inverted crystal.", "Each largest value is over all polarisations of the light and directions of the field. The field's sense, which isn't given, is the one that makes r positive, and its parts' signs follow that.", "A field E changes the refractive index n by −n³rE/2.", "The remaining notes are on the crystal's structure and ground state.", "The gap in r²SCAN is typically 20 to 30% too narrow, by our tests."], "values": {"largest_r_pm_per_V": 3.07, "largest_n3r_pm_per_V": 47.8, "largest_n3r_over_the_permittivity_along_the_field_pm_per_V": 5.04, "of_the_largest_r": {"light_polarised": "at θ = 54° from z and φ = 90° from x", "field": "at θ = 56° from z and φ = 90° from x", "electrons_part_pm_per_V": 2.58, "ions_part_pm_per_V": 0.49, "clamped_permittivity_along_the_field": 9.49, "vibrations_that_give_most": [{"frequency_cm-1": 313, "part_pm_per_V": 0.12, "kinetic_energy": "81% on S and 17% on Zn"}, {"frequency_cm-1": 284, "part_pm_per_V": 0.11, "kinetic_energy": "85% on S"}, {"frequency_cm-1": 205, "part_pm_per_V": 0.09, "kinetic_energy": "51% on Se and 49% on Zn"}]}, "r_pm_per_V": {"r42": -2.68, "r51": 2.67, "r13": 2.61, "r23": -2.6, "r33": -0.01}, "electrons_parts_pm_per_V": {"r42": -2.23, "r51": 2.27, "r13": 2.27, "r23": -2.24, "r33": 0.0}, "ions_parts_pm_per_V": {"r42": -0.45, "r51": 0.4, "r13": 0.33, "r23": -0.37, "r33": -0.01}, "refractive_indices_for_light_polarised": {"along a": 2.497, "along b": 2.497, "along c": 2.501}}, "structure": {"cell": {"a": 4.03, "b": 20.11, "c": 5.722}, "sites": [["Cd", "2a", 0, 0, 0], ["Zn", "4d", 0, 0.203, 0.0213], ["Zn", "4d", 0, 0.4007, 0.0198], ["Se", "4d", 0, 0.105, 0.2758], ["Se", "4d", 0, 0.3016, 0.2743], ["S", "2b", 0, 0.5, 0.2309]], "relaxed_in": "r²SCAN", "starting_structure": "a calculated one from the Materials Project"}, "ground_state": {"method": "r²SCAN", "program": "dft", "energy_above_hull_meV_per_atom": 13, "magnetic_order": "none"}, "notes_on_the_results": {"notes": ["The electrons' response keeps r²SCAN's own gap, which is about 1.8 eV on its k-mesh, though a mesh can miss the band edges. The cell is clamped, as above its acoustic resonances, so the part that a piezoelectric strain adds is left out.", "The product n³r is largest for about the same light and field as r.", "The ratio of n³r to the clamped permittivity along the field is largest for about the same light and field as r."]}, "run_times": {"this_property": ["r²SCAN DFPT Raman tensors and χ⁽²⁾ with their ground state (10 atoms, 48 k-points, 384-point k-mesh for the density and further k-points of its own for the field's response): 5.2 min on 16 vCPUs (AMD EPYC).", "r²SCAN DFPT Γ-point phonons, permittivity and Born charges with their ground state (10 atoms, 60 k-points, 405-point k-mesh for the density and further k-points of its own for the field's response): 6.5 min on 4 vCPUs (Intel Xeon 6975P-C).", "Together these used 1.8 vCPU-hours."]}}